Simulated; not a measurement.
{"formula": "Sm2Ti2O5S2", "space_group": "I4/mmm", "property": "point defect", "of": {"defect": "S on O's site", "site": ["O", "2a", 0, 0, 0]}, "method": {"name": "HSE06 supercell at one k-point, with the atoms held where r²SCAN left them after a search in PBEsol, and corrected for its size", "program": "VASP 6.6.1, with our DFT code for the band gap and the permittivities, and pydefect 0.10.1 for the correction", "known_error": "This sort of defect wasn't checked systematically, but donors' levels deeper than 0.1 eV were 0.3 eV from measured ones on average, and anion vacancies' 0.5 eV; it binds localised holes less deeply than our study in r²SCAN, by up to 2 eV in the widest gaps."}, "notes": ["An electron that might trap itself beside it wasn't sought. Only the nearest neighbours are listed, so longer bonds may be left out.", "The remaining notes are on the crystal's structure and ground state.", "Sm is calculated as trivalent, with its 4f electrons held in the core, so their moment and levels are left out. Its PAW file is pslibrary's, regenerated with an added f projector that was set by agreement with VASP.", "Sm's empty 4f level may really lie below the conduction band, and narrow the gap.", "The gap in r²SCAN is typically 20 to 30% too narrow, by our tests."], "caution": "Some of these results are doubtful; see the notes after them.", "values": {"host_band_gap_eV": 1.98, "stable_charges": [2, 0], "transition_levels": [{"charges": "+2/0", "above_valence_band_eV": 0.09, "below_conduction_band_eV": 1.88}]}, "structure": {"cell": {"a": 3.816, "c": 23.136}, "sites": [["Sm", "4e", 0, 0, 0.3344], ["Ti", "4e", 0, 0, 0.0776], ["O", "2a", 0, 0, 0], ["O", "8g", 0, 0.5, 0.0972], ["S", "4e", 0, 0, 0.2038]], "relaxed_in": "r²SCAN", "starting_structure": "a measured one from the Crystallography Open Database"}, "ground_state": {"method": "r²SCAN", "program": "our DFT code", "energy_above_hull_meV_per_atom": 0, "magnetic_order_without_4f_moments": "none"}, "notes_on_the_results": {"notes": ["Charges from +2 to −2 were calculated, in a supercell of 99 atoms whose images lie 11.4 Å apart. There, at one mean-value k-point, away from Γ, VASP relaxed 15 defect structures with PBEsol, and then, with r²SCAN, the best at each charge that the defect held. A relaxation stops, often at its first step in the second functional, once it is predicted to gain under 4 meV more in the first or 8 meV in the second, and that gain is counted. One that runs out of steps may have up to 50 meV left. The size correction (after Kumagai and Oba) uses a static permittivity of 24 to 59 by axis. Of two sites it is on the one that is lowest at a charge of 0, by 0.31 eV in PBEsol. Its other charges were started only there, and on another site its levels may differ.", "VASP then ran HSE06 on three of the defect's structures and on the perfect cell, with the atoms held. Those are the states that were stable in r²SCAN or might become so, and the hybrid hasn't tested any other charge. The valence-band top is the perfect cell's highest level, moved by r²SCAN's step from its k-point to the true top, and the gap of 2.0 eV is HSE06's by our DFT code. The 4f electrons of Sm are held in the core, so any band edge, level or trapping that they would bring is left out.", "As the Fermi level rises through the gap, the defect's charge goes from +2 to 0. (+2/0) lies 0.09 eV above the valence-band top and 1.88 eV below the conduction-band bottom. It takes more than one electron at once (negative U), and there the charge +1 lies 0.16 eV higher. No negative state was found to be stable in the gap.", "Counting from the valence-band top, the study from r²SCAN's energies, in the same gap, has (+1/0) at 0.07 eV. That study's energy at a charge of +1 isn't plain r²SCAN's, whose self-interaction tends to spread a carrier. The trapped hole's energy is taken from its orbital, as calculated in the same structure without that carrier.", "At a charge of 0, it has 2 Ti at 2.15 Å, where O had 2 Ti at 1.80 Å. At a charge of +2, it has 1 O at 1.70 Å, where O had 2 Ti at 1.80 Å (of which 2 Ti are now 2.37 to 2.57 Å away), and lies 1.3 Å off the site, and one O atom has moved 0.8 Å towards the defect's site.", "That near the valence-band top, and at so high a charge, (+2/0) may not lie in the gap at all, given the error of the correction for the cell's size."]}, "run_times": {"this_property": ["Our DFT code, r²SCAN single point (11 atoms, 49 k-points): 6 s on 4 vCPUs (AMD EPYC).", "Our DFT code, HSE06 single point with band energies (11 atoms, 147 k-points, bands at 1 k-point): 1.9 min on 16 vCPUs (AMD EPYC).", "Our DFT code, r²SCAN single point with band energies (11 atoms, 144 k-points, bands at 4 k-points): 11 s on 4 vCPUs (AMD EPYC).", "Our DFT code, r²SCAN DFPT Γ-point phonons, permittivity and Born charges with their ground state (11 atoms, 128 k-points, 512-point k-mesh for the field's response in a reduced basis, 1,536-point k-mesh for the sum of the electric susceptibility): 7.8 min on 16 vCPUs (AMD EPYC).", "pydefect, finite-size charge corrections, 16 runs: 2 to 5 s each on 4 vCPUs (Intel Xeon), summing to 36 s.", "Its runs, timed or not, include those on the perfect crystal, and the semilocal search for the defect's structures."]}}